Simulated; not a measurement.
{"material": "amorphous TeO₂", "defect": "interstitial C", "method": "These results are calculated by density functional theory, in the hybrid HSE06 unless a key names another functional. The film is modelled by 6 periodic cells, with no surface, which were chosen from 8 for a low energy and a wide gap. First the learned potential PET-MAD-S 1.6 quenched them from the melt at about 50 K/ps, with springs to keep hot anions from pairing. r²SCAN then aged each by keeping whichever of over 100 local disturbances lowered it, and r²SCAN+rVV10 relaxed it to zero stress. Plain r²SCAN then relaxed its atoms once more. Each site is a random hollow of a cell. The film only relaxes about the defect, and isn't melted or annealed with it, so an impurity that was there during growth may be bonded otherwise. The search can move the defect by a bond or more, and to another place at each charge. Our plane-wave PAW DFT code relaxed each charge at fixed volume and spin, first in r²SCAN (500 eV) from distorted starts and from the neighbouring charges' structures, and then in HSE06 (450 eV) from the best of those, at Γ. Spin–orbit coupling and zero-point motion are left out. Charged cells have Kumagai and Oba's correction, and vertical levels that of Gake et al., both in our own code, with the film's dielectric constants from perturbation theory in r²SCAN, at Γ in one to three of its cells. A carrier that is trapped away from the defect gets a point charge of its own, even in a neutral cell. Where such a neutral has one pair and no spin, the defect's point charge is shifted by the dipole of the ions' moves. With a distant carrier the correction is rough, and can be off by more than the error stated below.", "known_error": "In our tests, mostly on vacancies, H and main-group guests in oxides and nitrides, a site's thermodynamic level in HSE06 moved by 0.05 eV in VASP at the same structures (root mean square), by 0.2 in a cell four times as large, and by 0.2 with 60% more starts, which moved a mean of six sites by 0.1. Most hardly moved, and a few by 1 eV or more. Those starts moved HSE06's vertical levels by 0.4 eV, and formation energies in both HSE06 and r²SCAN by 0.2, apart from two sites in Si₃N₄. Where we compared them, HSE06's gaps of such cells lay from about 1.5 eV under measured ones (SiO₂ and AlN) to about 1 over (Nb₂O₅), so whether a level near an edge is in a real film's gap isn't settled.", "check_against_measurements": "In HSE06, eleven vertical levels in amorphous oxides were 0.9 eV from measured absorption, photoemission and detrapping energies (root mean square), which misses our bar of 0.6, though an absorption also has the attraction that these leave out. The error in a change was 1.2 eV, against 2.1 for predicting none. HSE06's thermodynamic levels in two silicate glasses failed against redox potentials in melts: under 80% of pairs were in order, and changes were worse than predicting none. A melt compensates each charge and these cells don't, and the errors follow the defect's charge, by about 1 eV for each unit.", "definitions": "A level is the Fermi level at which two relaxed charges are equal in energy, whatever barrier lies between them. A vertical level keeps the atoms of its first charge, and has no attraction between electron and hole. Each method's edges are its own highest filled and lowest empty levels of the same cell with nothing added. They can be tail states, and they and the film's own traps can lie on the miscoordinated atoms that a fast quench leaves. U is the level at which a charge gains an electron less that at which it loses one. It is given only at sites where every carrier is on or beside the defect, and the spin on the C changes in both steps with no bond between anions made or broken, so its mean needn't be the difference of the mean levels. A carrier counts as spread if under about half of it lies in a sphere of 15 atoms' volume. So small a cell can't hold a shallow, hydrogen-like state. A state with no unpaired electron is spin-restricted. Each method has its own state of each charge, which is the lowest that it found before any correction, except that one with a spread carrier has to be 0.7 eV lower to count, and one with a carrier trapped elsewhere 0.5 eV. Charges that weren't tried can be lower, as the film itself can trap further carriers. A bond is any contact within 0.45 Å of the covalent radii's sum that no third atom bridges at over 80°. But two cations, or two anions, that have two N or O neighbours in common count as bonded only if they share a filled orbital near the gap. Formation energies have the Fermi level at the method's own valence edge, and exchange atoms with graphite. They leave out what the glass itself gained, where undoing the defect shows a gain. If the C held all the change, its formal valence would be the charge. An atom's spin or share is that in its Voronoi cell. Where a state lists contacts between the film's cations, two that have an N or O neighbour in common appear only if they share a filled orbital near the gap. A real bond can be missing from that list.", "charges_tried": ["+4", "+3", "+2", "+1", "0", "−1", "−2", "−3", "−4"], "site": "1 of 6", "place_angstrom": [9.96, 4.03, 10.09], "the_host_cells_atoms_by_number_of_bonds_in_r2scan": {"O": {"1": 5, "2": 60, "3": 3}, "Te": {"3": 7, "4": 22, "5": 5}}, "structure_before_relaxing_made_from_the_r2scan_host": {"lattice_angstrom": [[11.894, 0.206, -0.217], [0.2, 11.79, -0.19], [-0.205, -0.193, 11.288]], "positions_angstrom": {"O1": [2.21, 4.46, 8.85], "O2": [6.53, 3.97, 1.9], "O3": [2.12, 2.69, 11.15], "O4": [11.1, 4.99, 8.81], "O5": [1.44, 1.17, 5.72], "O6": [6.13, 6.05, 4.78], "O7": [7.76, 10.68, 8.8], "O8": [3.47, 2.15, 4.01], "O9": [0.58, 11.64, 7.72], "O10": [4.04, 11.65, 2.13], "O11": [8.65, 6.11, 3.17], "O12": [6.96, 3.27, 10.67], "O13": [4.02, 6.39, 2.99], "O14": [11.91, 0.46, 3.12], "O15": [9.44, 11.64, 6.74], "O16": [11.29, 5.14, 3.7], "O17": [0.77, 2.65, 7.85], "O18": [10.37, 1.85, 8.34], "O19": [0.16, 1.11, 0.31], "O20": [1.53, 3.84, 5.08], "O21": [10.09, 8.66, 6.51], "O22": [5.46, 8.02, -0.39], "O23": [8.98, 9.39, 4.26], "O24": [7.73, 1.47, 8.66], "O25": [0.63, 7.56, 5.93], "O26": [10.71, 2.7, 3.74], "O27": [9.39, 2.39, 10.83], "O28": [6.33, 3.64, 8.11], "O29": [0.35, 8.3, 0.06], "O30": [11.64, 10.17, 4.73], "O31": [12.02, 7.44, 8.4], "O32": [8.0, 5.2, 6.69], "O33": [4.45, 2.4, 1.49], "O34": [3.13, 10.97, 8.52], "O35": [6.31, 9.31, 4.56], "O36": [0.74, 5.66, 11.02], "O37": [1.7, 5.24, 2.71], "O38": [11.4, 3.94, 1.26], "O39": [2.45, 9.65, 5.96], "O40": [6.12, 10.71, 0.48], "O41": [1.03, 10.29, 10.0], "O42": [5.08, 10.09, 6.92], "O43": [4.25, 8.02, 4.93], "O44": [8.81, 5.07, 0.49], "O45": [7.54, 7.85, 6.52], "O46": [4.6, 9.09, 2.47], "O47": [10.01, 6.34, 5.62], "O48": [10.79, 3.91, 6.27], "O49": [5.95, 3.59, 5.44], "O50": [4.11, 0.69, 6.38], "O51": [7.52, 6.53, 9.45], "O52": [8.77, 10.65, 0.3], "O53": [3.41, 1.8, 8.74], "O54": [6.19, 1.81, 3.61], "O55": [4.81, 6.1, 9.04], "O56": [1.64, 10.48, 1.33], "O57": [2.61, 7.63, 10.27], "O58": [3.59, 5.32, 0.14], "O59": [3.02, 0.16, 11.17], "O60": [1.59, 7.94, 3.24], "O61": [7.55, 11.6, 4.53], "O62": [8.55, 2.24, 5.02], "O63": [9.66, 8.86, 9.7], "O64": [9.25, 0.77, 2.26], "O65": [7.17, 1.32, 0.73], "O66": [2.77, 7.43, 7.61], "O67": [7.71, 7.5, 0.85], "O68": [11.44, 9.77, 2.12], "Te69": [6.1, 5.13, 6.54], "Te70": [9.26, 6.58, 1.53], "Te71": [10.16, 0.87, 3.9], "Te72": [7.91, 9.32, 10.11], "Te73": [1.35, 8.66, 7.29], "Te74": [10.76, 8.46, 4.71], "Te75": [4.12, 7.83, 9.1], "Te76": [2.84, 1.34, 1.45], "Te77": [12.37, 4.76, 7.45], "Te78": [7.64, 11.56, 1.57], "Te79": [4.21, 9.98, 5.25], "Te80": [1.49, 0.18, 9.62], "Te81": [2.44, 6.72, 0.54], "Te82": [5.63, 7.49, 3.6], "Te83": [6.3, 6.21, 10.78], "Te84": [2.8, 2.44, 5.76], "Te85": [0.64, 3.61, 3.24], "Te86": [5.13, 3.34, 3.06], "Te87": [1.01, 10.26, 3.34], "Te88": [6.88, 1.57, 5.43], "Te89": [11.19, 6.9, 9.94], "Te90": [11.53, 1.53, 6.77], "Te91": [3.37, 3.54, 10.01], "Te92": [9.76, 4.54, 4.77], "Te93": [4.47, 0.24, 8.17], "Te94": [7.79, 9.93, 5.64], "Te95": [7.96, 3.34, 9.02], "Te96": [9.04, 7.0, 7.18], "Te97": [11.92, 10.37, 0.14], "Te98": [2.41, 6.52, 4.06], "Te99": [9.42, 11.98, 8.54], "Te100": [8.15, 3.11, 1.05], "Te101": [4.36, 10.14, 0.96], "Te102": [11.28, 2.83, 10.88], "C103": [9.96, 4.03, 10.09]}}, "gap_in_hse06_ev": 4.0, "gap_in_r2scan_ev": 3.18, "levels": [{"charges": "+4/+3", "above_valence_edge_in_hse06_ev": 1.36, "below_conduction_edge_in_hse06_ev": 2.64, "above_valence_edge_in_r2scan_ev": 0.89, "notes_on_hse06": ["Here a carrier lies mainly on the film's atoms beyond the defect's first neighbours at charge +3, in a trap that the film has anyway or that the defect made."]}, {"charges": "+3/+2", "above_valence_edge_in_hse06_ev": 1.75, "below_conduction_edge_in_hse06_ev": 2.25, "above_valence_edge_in_r2scan_ev": 1.26, "notes_on_hse06": ["Here a carrier lies mainly on the film's atoms beyond the defect's first neighbours at charge +3, in a trap that the film has anyway or that the defect made."]}, {"charges": "+2/+1", "above_valence_edge_in_hse06_ev": 2.3, "below_conduction_edge_in_hse06_ev": 1.71, "above_valence_edge_in_r2scan_ev": 1.85, "notes_on_hse06": ["Here a carrier lies mainly on the film's atoms beyond the defect's first neighbours at charge +1, in a trap that the film has anyway or that the defect made."]}, {"charges": "+1/0", "above_valence_edge_in_hse06_ev": 1.93, "below_conduction_edge_in_hse06_ev": 2.08, "above_valence_edge_in_r2scan_ev": 1.51, "notes_on_hse06": ["Here a carrier lies mainly on the film's atoms beyond the defect's first neighbours at charge +1 and 0, in a trap that the film has anyway or that the defect made."]}, {"charges": "0/−1", "above_valence_edge_in_hse06_ev": 2.75, "below_conduction_edge_in_hse06_ev": 1.25, "above_valence_edge_in_r2scan_ev": 2.15, "notes_on_hse06": ["Here a carrier lies mainly on the film's atoms beyond the defect's first neighbours at charge 0 and −1, in a trap that the film has anyway or that the defect made."]}, {"charges": "−1/−2", "above_valence_edge_in_hse06_ev": 2.04, "below_conduction_edge_in_hse06_ev": 1.96, "above_valence_edge_in_r2scan_ev": 1.6, "notes_on_hse06": ["Here a carrier lies mainly on the film's atoms beyond the defect's first neighbours at charge −1 and −2, in a trap that the film has anyway or that the defect made."]}, {"charges": "−2/−3", "above_valence_edge_in_hse06_ev": 2.85, "below_conduction_edge_in_hse06_ev": 1.15, "above_valence_edge_in_r2scan_ev": 2.21, "notes_on_hse06": ["Here a carrier lies mainly on the film's atoms beyond the defect's first neighbours at charge −2 and −3, in a trap that the film has anyway or that the defect made."]}, {"charges": "−3/−4", "above_valence_edge_in_hse06_ev": null, "below_conduction_edge_in_hse06_ev": null, "notes_on_hse06": ["Here there is no value, as our model of point charges can't reliably place the carriers of charge −4."]}, {"charges": "+2/0", "above_valence_edge_in_hse06_ev": 2.11, "below_conduction_edge_in_hse06_ev": 1.89, "above_valence_edge_in_r2scan_ev": 1.68, "notes_on_hse06": ["Here a carrier lies mainly on the film's atoms beyond the defect's first neighbours at charge 0, in a trap that the film has anyway or that the defect made."]}, {"charges": "0/−2", "above_valence_edge_in_hse06_ev": 2.39, "below_conduction_edge_in_hse06_ev": 1.61, "above_valence_edge_in_r2scan_ev": 1.87, "notes_on_hse06": ["Here a carrier lies mainly on the film's atoms beyond the defect's first neighbours at charge 0 and −2, in a trap that the film has anyway or that the defect made."]}, {"charges": "−2/−4", "above_valence_edge_in_hse06_ev": null, "below_conduction_edge_in_hse06_ev": null, "notes_on_hse06": ["Here there is no value, as our model of point charges can't reliably place the carriers of charge −4."]}], "vertical_levels": [{"from_charge": "+4", "to_charge": "+3", "above_valence_edge_in_hse06_ev": 3.15, "below_conduction_edge_in_hse06_ev": 0.85}], "states_in_hse06": [{"charge": "+4", "unpaired_electrons": 0, "lowest_of_the_charges_tried_at_fermi_levels": "unknown, as one charge has no reliable energy", "formation_energy_in_r2scan_ev": -3.51, "correction_included_in_hse06_ev": 1.07, "bonds_of_the_added_C": "O at 1.23, O at 1.30, O at 1.31 Å", "other_minima": [{"uncorrected_energy_over_this_in_hse06_ev": 0.23, "unpaired_electrons": 0}], "unpaired_electrons_tried_in_either_method": [0], "starts": {"HSE06": 2, "r²SCAN": 18}, "largest_force_ev_per_angstrom": 0.024, "relaxed_positions_of_atoms_that_moved_over_0.15_angstrom": {"O1": [2.28, 4.44, 8.59], "O2": [6.02, 3.93, 1.97], "O3": [2.0, 2.94, 11.02], "O5": [1.19, 1.12, 5.52], "O6": [6.1, 5.94, 4.65], "O8": [3.52, 1.92, 4.23], "O10": [4.11, 11.47, 2.22], "O11": [8.75, 5.14, 2.41], "O12": [7.6, 3.55, 11.46], "O14": [11.87, 0.33, 2.94], "O15": [9.81, 11.62, 7.07], "O17": [0.64, 2.64, 7.76], "O18": [10.32, 1.92, 8.52], "O19": [0.42, 1.39, 0.5], "O21": [10.02, 8.62, 6.33], "O23": [9.02, 9.48, 4.12], "O27": [9.57, 2.61, 11.13], "O31": [12.01, 7.57, 8.29], "O32": [7.74, 5.24, 6.65], "O33": [4.03, 2.36, 1.73], "O34": [3.12, 10.9, 8.72], "O35": [6.36, 9.57, 4.45], "O36": [0.86, 5.71, 10.79], "O38": [11.81, 4.27, 1.19], "O44": [9.53, 5.01, -0.34], "O45": [7.5, 7.96, 6.23], "O46": [4.62, 8.92, 2.38], "O47": [9.63, 6.36, 5.22], "O48": [10.59, 4.05, 6.29], "O49": [5.43, 3.58, 5.55], "O50": [3.78, 0.45, 6.49], "O51": [7.49, 7.01, 9.12], "O54": [6.16, 2.13, 3.7], "O55": [4.82, 6.31, 8.82], "O57": [2.67, 7.79, 10.29], "O58": [3.67, 5.43, -0.11], "O59": [2.92, 0.18, 11.34], "O61": [7.79, 12.03, 4.63], "O62": [8.03, 2.59, 6.12], "O63": [9.76, 8.92, 9.86], "O65": [6.93, 1.29, 1.15], "O67": [7.88, 7.15, 0.62], "O68": [11.55, 9.6, 2.14], "Te69": [5.81, 5.22, 6.41], "Te70": [9.42, 6.33, 1.21], "Te71": [10.29, 0.77, 3.83], "Te75": [4.06, 8.03, 9.01], "Te76": [2.66, 1.0, 1.75], "Te78": [7.7, 11.39, 1.71], "Te83": [6.28, 6.26, 10.29], "Te84": [2.58, 2.24, 5.91], "Te86": [4.59, 3.35, 3.29], "Te88": [6.49, 1.55, 5.54], "Te90": [11.29, 1.38, 6.93], "Te91": [3.34, 3.6, 9.87], "Te95": [8.03, 3.28, 7.96], "Te96": [8.93, 6.98, 6.91], "Te99": [9.32, 12.05, 8.79], "Te100": [7.56, 2.91, 1.98], "Te102": [11.87, 3.1, 10.88], "C103": [8.87, 3.62, 11.17]}}, {"charge": "+3", "unpaired_electrons": 1, "carriers": "some trapped elsewhere in the film", "lowest_of_the_charges_tried_at_fermi_levels": "unknown, as one charge has no reliable energy", "formation_energy_in_r2scan_ev": -2.63, "correction_included_in_hse06_ev": 0.63, "bonds_of_the_added_C": "O at 1.25, O at 1.26, O at 1.32 Å", "atoms_with_most_spin": [{"atom": "Te70", "spin": 0.6, "from_the_added_atom_angstrom": 3.5, "bonds": "O at 1.85, O at 1.88 Å"}, {"atom": "O11", "spin": 0.14, "from_the_added_atom_angstrom": 3.1, "bonds": "Te at 1.85, Te at 2.42 Å"}, {"atom": "O67", "spin": 0.12, "from_the_added_atom_angstrom": 3.8, "bonds": "Te at 1.88, Te at 2.18 Å"}], "other_minima": [{"uncorrected_energy_over_this_in_hse06_ev": 0.5, "unpaired_electrons": 1}], "unpaired_electrons_tried_in_either_method": [1], "starts": {"HSE06": 3, "r²SCAN": 30}, "largest_force_ev_per_angstrom": 0.029, "relaxed_positions_of_atoms_that_moved_over_0.15_angstrom": {"O1": [2.28, 4.46, 8.61], "O2": [6.09, 3.93, 2.12], "O3": [1.86, 2.89, 11.0], "O4": [11.19, 5.06, 8.69], "O5": [1.12, 1.13, 5.51], "O6": [5.97, 5.87, 4.67], "O8": [3.45, 1.88, 4.2], "O9": [0.81, 11.68, 7.73], "O10": [4.07, 11.46, 2.25], "O11": [8.72, 5.12, 2.37], "O12": [7.37, 3.52, 11.42], "O14": [11.89, 0.31, 2.92], "O15": [9.88, 11.62, 7.15], "O18": [10.51, 1.82, 8.67], "O19": [0.26, 1.35, 0.5], "O21": [10.01, 8.63, 6.33], "O23": [9.01, 9.52, 4.13], "O27": [9.39, 2.7, 11.42], "O28": [6.44, 3.73, 8.04], "O31": [11.95, 7.57, 8.31], "O32": [7.78, 5.26, 6.53], "O33": [4.08, 2.36, 1.74], "O34": [3.14, 10.86, 8.79], "O35": [6.33, 9.56, 4.46], "O36": [0.8, 5.68, 10.79], "O38": [11.76, 4.26, 1.21], "O44": [8.97, 4.42, -1.39], "O45": [7.49, 7.93, 6.15], "O46": [4.66, 8.92, 2.39], "O47": [9.67, 6.37, 5.2], "O48": [10.66, 4.05, 6.24], "O49": [5.42, 3.5, 5.61], "O50": [3.7, 0.39, 6.5], "O51": [7.44, 7.11, 9.07], "O53": [3.3, 1.65, 8.84], "O54": [6.12, 2.0, 3.74], "O55": [4.8, 6.24, 8.87], "O58": [3.57, 5.38, -0.05], "O59": [2.93, 0.18, 11.37], "O61": [7.74, 11.9, 4.67], "O62": [8.02, 2.5, 5.98], "O63": [9.71, 8.92, 9.9], "O65": [6.99, 1.32, 1.17], "O67": [7.85, 7.22, 0.59], "O68": [11.53, 9.58, 2.16], "Te69": [5.84, 5.14, 6.46], "Te71": [10.35, 0.8, 3.85], "Te75": [4.05, 7.96, 9.03], "Te76": [2.7, 1.04, 1.77], "Te78": [7.68, 11.43, 1.75], "Te83": [6.34, 6.27, 10.3], "Te84": [2.54, 2.23, 5.87], "Te86": [4.66, 3.31, 3.34], "Te87": [1.1, 10.11, 3.33], "Te88": [6.47, 1.49, 5.57], "Te90": [11.34, 1.36, 6.98], "Te91": [3.25, 3.59, 9.95], "Te93": [4.35, 0.14, 8.24], "Te95": [8.24, 3.28, 7.86], "Te96": [8.92, 6.99, 6.88], "Te99": [9.39, 12.03, 8.88], "Te100": [7.68, 2.97, 1.93], "Te102": [11.67, 3.05, 10.91], "C103": [8.56, 3.48, 10.88]}}, {"charge": "+2", "unpaired_electrons": 0, "carriers": "on or beside the defect", "lowest_of_the_charges_tried_at_fermi_levels": "unknown, as one charge has no reliable energy", "formation_energy_in_r2scan_ev": -1.37, "correction_included_in_hse06_ev": 0.29, "bonds_of_the_added_C": "O at 1.33, O at 1.36, O at 1.41, Te at 2.24 Å", "other_minima": [{"uncorrected_energy_over_this_in_hse06_ev": 0.11, "unpaired_electrons": 0}], "unpaired_electrons_tried_in_either_method": [0, 2], "starts": {"HSE06": 2, "r²SCAN": 32}, "largest_force_ev_per_angstrom": 0.037, "relaxed_positions_of_atoms_that_moved_over_0.15_angstrom": {"O2": [6.3, 3.95, 1.85], "O5": [1.26, 1.24, 5.55], "O7": [7.85, 10.5, 8.74], "O9": [0.75, 11.66, 7.69], "O11": [8.68, 5.15, 2.49], "O12": [7.53, 3.42, 10.2], "O15": [9.83, 11.51, 6.95], "O18": [10.42, 1.77, 8.52], "O19": [0.15, 1.25, 0.42], "O23": [9.04, 9.5, 4.18], "O24": [7.69, 1.31, 8.47], "O27": [9.48, 2.54, 10.93], "O28": [6.24, 3.6, 7.89], "O32": [7.77, 5.32, 6.67], "O33": [4.32, 2.34, 1.58], "O34": [3.12, 10.9, 8.67], "O35": [6.34, 9.57, 4.48], "O38": [11.5, 4.11, 1.28], "O44": [9.28, 4.98, -0.23], "O45": [7.53, 8.0, 6.26], "O47": [9.71, 6.35, 5.34], "O49": [5.59, 3.62, 5.37], "O50": [3.81, 0.53, 6.46], "O51": [7.46, 7.0, 9.21], "O52": [8.74, 10.79, 0.26], "O53": [3.33, 1.71, 8.84], "O54": [6.21, 1.99, 3.63], "O55": [4.83, 6.23, 8.9], "O61": [7.81, 11.93, 4.63], "O62": [8.12, 2.56, 5.99], "O63": [9.72, 8.85, 9.91], "O65": [7.2, 1.44, 0.96], "O67": [7.88, 7.17, 0.69], "Te69": [5.88, 5.18, 6.4], "Te70": [9.41, 6.25, 1.23], "Te71": [10.32, 0.75, 3.85], "Te76": [2.73, 1.27, 1.54], "Te83": [6.3, 6.23, 10.41], "Te84": [2.68, 2.36, 5.81], "Te86": [4.88, 3.34, 3.15], "Te87": [1.1, 10.15, 3.29], "Te88": [6.6, 1.59, 5.51], "Te90": [11.41, 1.42, 6.89], "Te95": [8.03, 3.19, 8.19], "Te96": [8.93, 7.03, 6.97], "Te99": [9.38, 11.9, 8.68], "Te100": [7.97, 3.09, 1.81], "Te102": [11.46, 2.96, 10.93], "C103": [8.52, 3.49, 11.08]}}, {"charge": "+1", "unpaired_electrons": 1, "carriers": "some trapped elsewhere in the film", "lowest_of_the_charges_tried_at_fermi_levels": "unknown, as one charge has no reliable energy", "formation_energy_in_r2scan_ev": 0.48, "correction_included_in_hse06_ev": 0.15, "bonds_of_the_added_C": "O at 1.22, O at 1.28, O at 1.34 Å", "atoms_with_most_spin": [{"atom": "Te70", "spin": 0.62, "from_the_added_atom_angstrom": 3.3, "bonds": "O at 1.85, O at 1.88 Å"}, {"atom": "O11", "spin": 0.12, "from_the_added_atom_angstrom": 2.9, "bonds": "Te at 1.85, Te at 2.39 Å"}], "trapped_pairs": [{"what": "a pair of electrons", "mainly_on": [{"atom": "Te95", "share": 0.48, "from_the_added_atom_angstrom": 3.1, "bonds": "O at 1.97, O at 2.02, O at 2.47 Å"}, {"atom": "O28", "share": 0.1, "from_the_added_atom_angstrom": 4.1, "bonds": "Te at 1.97, Te at 2.06 Å"}]}], "other_minima": [{"uncorrected_energy_over_this_in_hse06_ev": 0.21, "unpaired_electrons": 1}], "unpaired_electrons_tried_in_either_method": [1], "starts": {"HSE06": 3, "r²SCAN": 38}, "largest_force_ev_per_angstrom": 0.041, "relaxed_positions_of_atoms_that_moved_over_0.15_angstrom": {"O1": [2.36, 4.4, 8.63], "O2": [6.24, 3.87, 2.17], "O3": [1.98, 2.8, 11.0], "O4": [11.28, 5.11, 8.73], "O5": [1.23, 1.05, 5.76], "O7": [7.88, 10.44, 8.71], "O8": [3.26, 1.92, 4.1], "O9": [0.43, 11.65, 7.85], "O10": [3.96, 11.51, 2.2], "O11": [8.81, 5.13, 2.36], "O12": [7.56, 3.64, 11.32], "O15": [9.56, 11.77, 6.89], "O18": [10.26, 1.92, 8.53], "O19": [0.22, 1.29, 0.27], "O24": [7.56, 1.35, 8.82], "O27": [9.55, 2.76, 11.13], "O28": [6.07, 3.65, 7.94], "O31": [12.14, 7.59, 8.39], "O32": [7.67, 5.29, 6.82], "O33": [4.15, 2.32, 1.63], "O36": [0.91, 5.69, 10.89], "O38": [11.78, 4.15, 1.19], "O44": [9.43, 5.12, -0.68], "O45": [7.51, 7.95, 6.38], "O47": [9.64, 6.39, 5.3], "O48": [10.71, 4.07, 6.29], "O49": [5.87, 3.53, 5.29], "O50": [4.0, 0.56, 6.4], "O51": [7.56, 7.25, 9.21], "O52": [8.73, 10.95, 0.21], "O54": [5.88, 1.65, 3.68], "O55": [5.0, 6.36, 8.76], "O58": [3.73, 5.34, -0.07], "O62": [8.36, 2.29, 4.49], "O63": [9.75, 8.88, 10.06], "O65": [7.01, 1.41, 1.07], "O66": [2.84, 7.59, 7.62], "O67": [7.75, 7.21, 0.71], "Te69": [5.8, 5.04, 6.46], "Te70": [9.34, 6.71, 1.58], "Te75": [4.15, 8.01, 9.04], "Te76": [2.67, 1.1, 1.59], "Te81": [2.59, 6.7, 0.45], "Te83": [6.43, 6.29, 10.34], "Te84": [2.61, 2.24, 5.86], "Te86": [4.74, 3.16, 3.28], "Te89": [11.33, 6.92, 9.88], "Te90": [11.28, 1.49, 6.95], "Te95": [7.98, 3.16, 8.03], "Te96": [8.92, 6.97, 7.01], "Te99": [9.27, 11.97, 8.7], "Te100": [7.85, 3.01, 1.81], "Te102": [11.67, 3.06, 10.83], "C103": [8.84, 3.82, 10.95]}}, {"charge": "0", "unpaired_electrons": 0, "carriers": "some trapped elsewhere in the film", "lowest_of_the_charges_tried_at_fermi_levels": "unknown, as one charge has no reliable energy", "formation_energy_in_r2scan_ev": 1.99, "correction_included_in_hse06_ev": 0.03, "bonds_of_the_added_C": "O at 1.21, O at 1.29, O at 1.34 Å", "trapped_pairs": [{"what": "a pair of electrons", "mainly_on": [{"atom": "Te95", "share": 0.46, "from_the_added_atom_angstrom": 3.1, "bonds": "O at 1.97, O at 2.02, O at 2.47 Å"}]}, {"what": "a pair of electrons", "mainly_on": [{"atom": "Te70", "share": 0.57, "from_the_added_atom_angstrom": 3.5, "bonds": "O at 1.93, O at 1.95 Å"}]}], "other_minima": [{"uncorrected_energy_over_this_in_hse06_ev": 0.4, "unpaired_electrons": 0}], "unpaired_electrons_tried_in_either_method": [0, 2], "starts": {"HSE06": 2, "r²SCAN": 54}, "largest_force_ev_per_angstrom": 0.017, "relaxed_positions_of_atoms_that_moved_over_0.15_angstrom": {"O1": [2.37, 4.4, 8.63], "O2": [6.26, 3.94, 2.15], "O3": [1.99, 2.79, 10.99], "O4": [11.29, 5.12, 8.73], "O5": [1.26, 1.1, 5.8], "O7": [7.86, 10.35, 8.72], "O8": [3.28, 1.93, 4.09], "O9": [0.42, 11.66, 7.84], "O11": [8.86, 4.96, 2.3], "O12": [7.55, 3.68, 11.3], "O18": [10.21, 1.88, 8.46], "O19": [0.2, 1.29, 0.23], "O22": [5.51, 7.91, -0.51], "O24": [7.52, 1.26, 8.74], "O27": [9.55, 2.82, 11.12], "O28": [6.01, 3.56, 7.88], "O29": [0.51, 8.31, 0.09], "O31": [12.13, 7.62, 8.42], "O32": [7.62, 5.29, 6.89], "O33": [4.18, 2.33, 1.6], "O36": [0.91, 5.71, 10.9], "O37": [1.82, 5.25, 2.8], "O38": [11.8, 4.13, 1.19], "O44": [9.34, 5.12, -0.9], "O45": [7.53, 7.95, 6.4], "O46": [4.71, 9.01, 2.38], "O47": [9.64, 6.35, 5.34], "O49": [5.93, 3.55, 5.22], "O50": [3.99, 0.57, 6.38], "O51": [7.65, 7.32, 9.28], "O52": [8.76, 11.06, 0.13], "O54": [5.9, 1.67, 3.63], "O55": [5.05, 6.38, 8.64], "O57": [2.75, 7.63, 10.19], "O58": [3.73, 5.33, -0.08], "O62": [8.38, 2.24, 4.52], "O63": [9.84, 8.95, 10.04], "O65": [7.04, 1.48, 1.01], "O67": [7.57, 7.1, 0.8], "Te69": [5.77, 5.02, 6.45], "Te70": [9.25, 6.77, 1.72], "Te72": [8.04, 9.27, 10.26], "Te75": [4.19, 7.98, 8.98], "Te76": [2.7, 1.11, 1.57], "Te81": [2.61, 6.72, 0.42], "Te83": [6.52, 6.3, 10.38], "Te84": [2.66, 2.27, 5.85], "Te86": [4.78, 3.19, 3.24], "Te90": [11.33, 1.52, 6.92], "Te95": [7.92, 3.1, 7.99], "Te96": [8.92, 6.96, 7.03], "Te99": [9.25, 11.91, 8.62], "Te100": [7.92, 3.13, 1.81], "Te102": [11.65, 3.07, 10.82], "C103": [8.81, 3.86, 10.86]}}, {"charge": "−1", "unpaired_electrons": 1, "carriers": "some trapped elsewhere in the film", "lowest_of_the_charges_tried_at_fermi_levels": "unknown, as one charge has no reliable energy", "formation_energy_in_r2scan_ev": 4.14, "correction_included_in_hse06_ev": 0.08, "bonds_of_the_added_C": "O at 1.22, O at 1.30, O at 1.32 Å", "atoms_with_most_spin": [{"atom": "Te70", "spin": 0.74, "from_the_added_atom_angstrom": 3.9, "bonds": "O at 1.92 Å"}, {"atom": "O67", "spin": 0.11, "from_the_added_atom_angstrom": 3.4, "bonds": "Te at 1.92, Te at 2.00 Å"}], "trapped_pairs": [{"what": "a pair of electrons", "mainly_on": [{"atom": "Te95", "share": 0.49, "from_the_added_atom_angstrom": 3.3, "bonds": "O at 1.99, O at 2.00, O at 2.43 Å"}]}], "other_minima": [{"uncorrected_energy_over_this_in_hse06_ev": 0.37, "unpaired_electrons": 1}], "unpaired_electrons_tried_in_either_method": [1, 3], "starts": {"HSE06": 2, "r²SCAN": 49}, "largest_force_ev_per_angstrom": 0.049, "relaxed_positions_of_atoms_that_moved_over_0.15_angstrom": {"O1": [2.61, 4.35, 8.8], "O2": [6.36, 3.8, 2.32], "O4": [11.32, 5.17, 8.87], "O5": [1.26, 1.18, 5.89], "O8": [3.18, 2.08, 4.15], "O9": [0.32, 11.79, 7.89], "O11": [8.77, 4.77, 2.91], "O12": [7.79, 3.84, 11.56], "O15": [9.43, 11.94, 6.82], "O17": [0.72, 2.76, 7.96], "O18": [10.22, 2.11, 8.53], "O19": [0.24, 1.22, 0.11], "O20": [1.55, 3.9, 5.34], "O21": [10.14, 8.5, 6.44], "O22": [5.51, 7.89, -0.51], "O24": [7.55, 1.49, 8.87], "O27": [9.68, 2.8, 11.17], "O28": [6.03, 3.65, 7.98], "O29": [0.54, 8.36, 0.02], "O31": [12.22, 7.55, 8.37], "O32": [7.51, 5.36, 6.91], "O33": [4.24, 2.34, 1.64], "O36": [0.9, 5.73, 10.99], "O37": [1.8, 5.19, 2.9], "O38": [11.94, 3.95, 1.29], "O44": [9.78, 5.22, -0.34], "O45": [7.51, 8.04, 6.6], "O47": [9.32, 6.42, 5.14], "O48": [10.86, 4.43, 6.43], "O49": [5.86, 3.55, 5.32], "O51": [7.78, 6.97, 9.5], "O52": [8.75, 11.02, 0.05], "O54": [5.71, 1.58, 3.81], "O55": [5.12, 6.48, 8.57], "O57": [2.76, 7.54, 10.14], "O58": [3.77, 5.31, 0.09], "O62": [8.22, 2.25, 4.33], "O63": [9.84, 9.1, 9.63], "O64": [9.39, 0.51, 2.29], "O65": [7.04, 1.37, 1.2], "O66": [2.87, 7.66, 7.56], "O67": [7.35, 6.72, 0.97], "Te69": [5.66, 5.02, 6.54], "Te70": [8.93, 7.7, 1.42], "Te72": [8.09, 9.32, 10.12], "Te75": [4.22, 8.04, 9.02], "Te76": [2.72, 1.2, 1.48], "Te77": [12.44, 4.88, 7.38], "Te81": [2.65, 6.72, 0.45], "Te83": [6.42, 6.17, 10.43], "Te84": [2.65, 2.36, 5.96], "Te85": [0.71, 3.65, 3.42], "Te86": [4.78, 3.18, 3.31], "Te89": [11.35, 6.94, 9.88], "Te90": [11.29, 1.72, 6.99], "Te91": [3.54, 3.4, 10.04], "Te92": [9.64, 4.51, 4.62], "Te95": [7.98, 3.28, 8.09], "Te96": [8.88, 6.9, 6.98], "Te99": [9.21, 12.05, 8.65], "Te100": [8.06, 3.08, 2.06], "Te102": [11.71, 3.05, 10.85], "C103": [9.06, 3.95, 11.18]}}, {"charge": "−2", "unpaired_electrons": 0, "carriers": "some trapped elsewhere in the film", "lowest_of_the_charges_tried_at_fermi_levels": "unknown, as one charge has no reliable energy", "formation_energy_in_r2scan_ev": 5.74, "correction_included_in_hse06_ev": 0.37, "bonds_of_the_added_C": "O at 1.21, O at 1.31, O at 1.32 Å", "shortest_new_or_shortened_unbridged_contacts_between_the_films_cations": ["Te70–Te72 at 2.92 Å"], "trapped_pairs": [{"what": "a pair of electrons", "mainly_on": [{"atom": "Te70", "share": 0.35, "from_the_added_atom_angstrom": 4.2, "bonds": "O at 1.99, Te at 2.92 Å"}, {"atom": "Te72", "share": 0.16, "from_the_added_atom_angstrom": 5.5, "bonds": "O at 1.85, O at 2.03, O at 2.15, O at 2.35, Te at 2.92 Å"}]}, {"what": "a pair of electrons", "mainly_on": [{"atom": "Te95", "share": 0.4, "from_the_added_atom_angstrom": 3.3, "bonds": "O at 1.98, O at 2.01, O at 2.41 Å"}, {"atom": "Te70", "share": 0.13, "from_the_added_atom_angstrom": 4.2, "bonds": "O at 1.99, Te at 2.92 Å"}]}, {"what": "a pair of electrons", "mainly_on": [{"atom": "Te70", "share": 0.55, "from_the_added_atom_angstrom": 4.2, "bonds": "O at 1.99, Te at 2.92 Å"}]}], "other_minima": [{"uncorrected_energy_over_this_in_hse06_ev": 0.69, "unpaired_electrons": 0, "carriers": "on or beside the defect"}], "unpaired_electrons_tried_in_either_method": [0, 2], "starts": {"HSE06": 2, "r²SCAN": 44}, "largest_force_ev_per_angstrom": 0.016, "relaxed_positions_of_atoms_that_moved_over_0.15_angstrom": {"O1": [2.66, 4.31, 8.84], "O2": [6.36, 3.75, 2.37], "O4": [11.39, 5.13, 8.94], "O5": [1.11, 1.14, 5.73], "O6": [6.05, 6.18, 4.93], "O7": [7.85, 10.63, 8.67], "O8": [3.11, 2.12, 4.12], "O9": [0.31, 11.83, 7.88], "O11": [8.72, 4.77, 2.95], "O12": [7.73, 3.72, 11.57], "O15": [9.55, 12.07, 6.97], "O17": [0.66, 2.81, 7.82], "O18": [10.25, 2.23, 8.67], "O19": [0.22, 1.2, 0.12], "O20": [1.46, 3.91, 5.3], "O21": [10.18, 8.44, 6.45], "O22": [5.54, 7.81, -0.56], "O24": [7.47, 1.51, 8.89], "O27": [9.63, 2.68, 11.22], "O28": [5.96, 3.63, 7.97], "O29": [0.6, 8.36, -0.03], "O31": [12.21, 7.5, 8.37], "O32": [7.45, 5.35, 6.93], "O33": [4.25, 2.34, 1.64], "O36": [0.94, 5.73, 11.04], "O37": [1.79, 5.21, 2.86], "O38": [11.86, 3.98, 1.25], "O44": [9.7, 5.06, -0.46], "O45": [7.53, 8.06, 6.61], "O47": [9.18, 6.43, 5.07], "O48": [10.82, 4.84, 6.45], "O49": [5.84, 3.57, 5.3], "O51": [7.85, 6.98, 9.55], "O52": [8.71, 11.05, 0.05], "O53": [3.53, 1.69, 8.81], "O54": [5.62, 1.56, 3.87], "O55": [5.18, 6.49, 8.45], "O57": [2.8, 7.43, 10.06], "O58": [3.82, 5.27, 0.12], "O62": [8.16, 2.29, 4.32], "O63": [9.86, 9.1, 9.7], "O64": [9.4, 0.45, 2.35], "O65": [7.03, 1.32, 1.36], "O66": [2.89, 7.66, 7.53], "O67": [7.36, 6.66, 0.97], "Te69": [5.59, 5.04, 6.55], "Te70": [8.85, 7.9, 1.41], "Te71": [10.34, 0.82, 3.9], "Te72": [8.1, 9.2, 10.25], "Te75": [4.28, 8.0, 8.98], "Te76": [2.7, 1.26, 1.43], "Te77": [12.45, 4.95, 7.39], "Te78": [7.72, 11.39, 1.64], "Te81": [2.72, 6.71, 0.43], "Te83": [6.51, 6.12, 10.49], "Te84": [2.47, 2.34, 5.91], "Te86": [4.74, 3.19, 3.34], "Te87": [1.06, 10.13, 3.26], "Te89": [11.37, 6.91, 9.93], "Te90": [11.1, 1.71, 7.07], "Te91": [3.59, 3.36, 10.07], "Te92": [9.64, 4.56, 4.61], "Te95": [7.91, 3.31, 8.12], "Te96": [8.88, 6.88, 6.96], "Te99": [9.11, 12.03, 8.8], "Te100": [8.05, 3.0, 2.14], "Te102": [11.59, 3.01, 10.82], "C103": [8.97, 3.83, 11.16]}}, {"charge": "−3", "unpaired_electrons": 1, "carriers": "some trapped elsewhere in the film", "lowest_of_the_charges_tried_at_fermi_levels": "unknown, as one charge has no reliable energy", "formation_energy_in_r2scan_ev": 7.95, "correction_included_in_hse06_ev": 0.22, "bonds_of_the_added_C": "O at 1.22, O at 1.28, O at 1.34 Å", "shortest_new_or_shortened_unbridged_contacts_between_the_films_cations": ["Te70–Te72 at 2.73 Å"], "atoms_with_most_spin": [{"atom": "Te70", "spin": 0.76, "from_the_added_atom_angstrom": 4.0, "bonds": "Te at 2.73 Å"}], "trapped_pairs": [{"what": "a pair of electrons", "mainly_on": [{"atom": "Te95", "share": 0.52, "from_the_added_atom_angstrom": 3.3, "bonds": "O at 1.96, O at 2.01, O at 2.37 Å"}, {"atom": "O28", "share": 0.1, "from_the_added_atom_angstrom": 4.6, "bonds": "Te at 1.96, Te at 2.03 Å"}]}], "other_minima": [{"uncorrected_energy_over_this_in_hse06_ev": 0.41, "unpaired_electrons": 1}], "unpaired_electrons_tried_in_either_method": [1], "starts": {"HSE06": 2, "r²SCAN": 41}, "largest_force_ev_per_angstrom": 0.034, "relaxed_positions_of_atoms_that_moved_over_0.15_angstrom": {"O1": [2.82, 4.15, 8.8], "O2": [6.28, 3.67, 2.48], "O3": [2.32, 2.47, 11.04], "O4": [11.42, 5.04, 8.81], "O5": [0.59, 1.4, 5.52], "O6": [6.19, 5.91, 4.66], "O7": [7.31, 11.02, 8.52], "O8": [2.93, 1.96, 4.07], "O9": [0.21, 11.88, 7.84], "O10": [3.94, 11.54, 2.08], "O11": [8.66, 4.81, 3.13], "O12": [7.85, 4.03, 11.77], "O14": [12.09, 0.4, 2.95], "O15": [9.41, 12.33, 7.24], "O16": [11.19, 5.28, 3.65], "O18": [10.33, 2.31, 9.03], "O19": [0.16, 1.12, -0.01], "O20": [2.08, 3.81, 5.85], "O22": [5.11, 7.7, -0.27], "O23": [9.03, 9.56, 4.34], "O24": [7.38, 1.87, 9.19], "O26": [10.65, 2.74, 3.5], "O27": [9.63, 2.75, 11.46], "O28": [5.98, 3.89, 8.03], "O29": [0.58, 8.3, -0.11], "O30": [11.7, 10.17, 4.58], "O31": [12.1, 7.5, 8.28], "O32": [7.55, 5.47, 6.89], "O33": [4.28, 2.25, 1.68], "O34": [2.91, 11.05, 8.11], "O35": [6.35, 9.66, 4.78], "O37": [1.78, 5.29, 2.96], "O38": [12.19, 3.72, 1.36], "O39": [2.4, 9.56, 5.74], "O40": [6.2, 10.54, 0.72], "O42": [4.89, 9.71, 7.12], "O44": [9.98, 5.11, -0.25], "O45": [7.54, 8.15, 6.56], "O47": [9.4, 6.53, 5.21], "O48": [11.22, 4.58, 6.24], "O49": [5.6, 3.54, 5.49], "O50": [4.95, 0.41, 6.66], "O51": [7.49, 6.73, 10.38], "O52": [8.74, 10.87, 0.1], "O53": [3.81, 1.59, 8.79], "O54": [5.53, 1.51, 4.07], "O55": [5.18, 6.59, 8.55], "O57": [2.61, 7.06, 9.9], "O58": [3.76, 5.18, 0.23], "O59": [3.06, -0.01, 11.06], "O60": [1.76, 7.98, 3.18], "O61": [7.77, 11.85, 4.7], "O62": [8.01, 2.53, 4.38], "O63": [9.26, 8.68, 9.27], "O64": [9.49, 0.46, 2.46], "O65": [7.09, 1.22, 1.51], "O66": [2.84, 7.62, 7.49], "O67": [6.43, 6.45, 1.64], "O68": [11.59, 9.67, 2.02], "Te69": [5.68, 5.19, 6.51], "Te70": [9.23, 7.92, 1.42], "Te71": [10.56, 0.89, 3.93], "Te72": [7.87, 8.79, 10.48], "Te73": [1.32, 8.69, 7.12], "Te76": [2.74, 1.19, 1.28], "Te77": [12.74, 4.8, 7.37], "Te78": [7.88, 11.32, 1.73], "Te79": [4.34, 9.85, 5.31], "Te80": [1.48, 0.19, 9.47], "Te81": [2.65, 6.63, 0.4], "Te82": [5.78, 7.31, 3.43], "Te83": [5.96, 5.91, 11.11], "Te84": [2.32, 1.96, 5.87], "Te85": [0.6, 3.76, 3.37], "Te86": [4.65, 3.08, 3.4], "Te87": [1.17, 10.14, 3.2], "Te88": [6.75, 1.71, 5.56], "Te89": [11.37, 6.75, 9.8], "Te90": [10.93, 1.83, 7.29], "Te91": [3.77, 3.15, 9.98], "Te93": [4.63, -0.21, 8.38], "Te94": [7.87, 10.17, 5.73], "Te95": [7.9, 3.6, 8.31], "Te96": [8.96, 7.13, 7.05], "Te97": [12.01, 10.26, 0.01], "Te98": [2.58, 6.65, 4.14], "Te99": [8.7, 12.12, 8.99], "Te100": [8.03, 3.04, 2.4], "Te102": [11.49, 2.92, 10.74], "C103": [9.07, 3.97, 11.39]}}, {"charge": "−4", "unpaired_electrons": 0, "carriers": "some trapped elsewhere in the film", "lowest_of_the_charges_tried_at_fermi_levels": "unknown, as one charge has no reliable energy", "bonds_of_the_added_C": "O at 1.22, O at 1.29, O at 1.34 Å", "shortest_new_or_shortened_unbridged_contacts_between_the_films_cations": ["Te70–Te72 at 2.64 Å"], "trapped_pairs": [{"what": "a pair of electrons", "mainly_on": [{"atom": "Te70", "share": 0.56, "from_the_added_atom_angstrom": 4.5, "bonds": "Te at 2.64 Å"}]}, {"what": "a pair of electrons", "mainly_on": [{"atom": "Te70", "share": 0.46, "from_the_added_atom_angstrom": 4.5, "bonds": "Te at 2.64 Å"}, {"atom": "Te95", "share": 0.12, "from_the_added_atom_angstrom": 3.4, "bonds": "O at 1.96, O at 2.03, O at 2.35 Å"}]}, {"what": "a pair of electrons", "mainly_on": [{"atom": "Te95", "share": 0.41, "from_the_added_atom_angstrom": 3.4, "bonds": "O at 1.96, O at 2.03, O at 2.35 Å"}, {"atom": "Te70", "share": 0.15, "from_the_added_atom_angstrom": 4.5, "bonds": "Te at 2.64 Å"}]}], "unpaired_electrons_tried_in_either_method": [0], "starts": {"HSE06": 1, "r²SCAN": 27}, "largest_force_ev_per_angstrom": 0.045, "relaxed_positions_of_atoms_that_moved_over_0.15_angstrom": {"O1": [2.98, 4.08, 8.84], "O2": [6.23, 3.71, 2.55], "O3": [2.36, 2.44, 11.07], "O4": [11.36, 5.06, 8.81], "O5": [0.6, 1.46, 5.56], "O6": [5.89, 5.78, 4.71], "O7": [7.26, 11.13, 8.18], "O8": [2.97, 1.92, 4.22], "O9": [0.22, 11.89, 7.82], "O10": [3.91, 11.54, 2.14], "O11": [8.56, 4.84, 3.13], "O12": [7.82, 4.01, 11.8], "O13": [4.1, 6.52, 2.93], "O14": [12.04, 0.41, 2.96], "O15": [9.43, 12.45, 7.13], "O16": [11.13, 5.31, 3.54], "O17": [0.76, 2.75, 8.01], "O18": [10.38, 2.27, 9.07], "O19": [0.16, 1.15, 0.04], "O20": [2.13, 3.87, 5.92], "O21": [10.23, 8.57, 6.39], "O22": [5.09, 7.68, -0.24], "O24": [7.51, 1.84, 9.33], "O25": [0.67, 7.52, 5.78], "O26": [10.66, 2.77, 3.45], "O27": [9.65, 2.82, 11.49], "O28": [5.96, 3.8, 8.19], "O29": [0.6, 8.28, -0.01], "O32": [7.44, 5.35, 6.87], "O33": [4.21, 2.28, 1.78], "O34": [2.9, 10.94, 8.23], "O35": [6.37, 9.72, 4.87], "O36": [0.87, 5.58, 11.07], "O37": [1.76, 5.38, 2.98], "O38": [12.28, 3.73, 1.37], "O39": [2.42, 9.65, 5.78], "O42": [4.87, 9.61, 7.18], "O43": [4.4, 8.02, 4.95], "O44": [9.91, 5.19, -0.18], "O45": [7.56, 8.09, 6.43], "O46": [4.93, 9.13, 2.58], "O47": [9.34, 6.55, 5.08], "O48": [11.33, 4.74, 6.17], "O49": [5.57, 3.39, 5.61], "O50": [4.79, 0.27, 6.69], "O51": [7.34, 6.6, 10.29], "O52": [8.43, 11.37, -0.31], "O53": [3.89, 1.5, 8.87], "O54": [5.59, 1.46, 4.06], "O55": [5.17, 6.68, 8.47], "O57": [2.62, 7.0, 9.88], "O58": [3.8, 5.25, 0.32], "O59": [2.98, -0.07, 11.14], "O60": [1.85, 8.09, 3.23], "O61": [7.87, 11.8, 4.65], "O62": [8.04, 2.53, 4.44], "O63": [9.0, 8.32, 8.86], "O64": [9.43, 0.53, 2.32], "O65": [6.93, 1.44, 1.44], "O66": [2.79, 7.67, 7.49], "O67": [6.43, 6.47, 1.71], "O68": [11.61, 9.65, 2.18], "Te69": [5.58, 5.06, 6.61], "Te70": [9.25, 8.57, 1.08], "Te71": [10.44, 0.93, 3.82], "Te72": [7.63, 8.5, 10.15], "Te73": [1.29, 8.75, 7.08], "Te74": [10.77, 8.47, 4.54], "Te75": [4.03, 7.97, 9.01], "Te76": [2.69, 1.2, 1.33], "Te77": [12.74, 4.84, 7.38], "Te78": [7.72, 11.45, 1.4], "Te79": [4.4, 9.91, 5.36], "Te81": [2.63, 6.68, 0.4], "Te82": [5.79, 7.28, 3.53], "Te83": [5.81, 5.84, 11.25], "Te84": [2.31, 2.0, 6.01], "Te85": [0.59, 3.81, 3.39], "Te86": [4.63, 3.04, 3.52], "Te87": [1.2, 10.21, 3.31], "Te88": [6.82, 1.62, 5.57], "Te89": [11.36, 6.73, 9.83], "Te90": [10.94, 1.84, 7.28], "Te91": [3.86, 3.04, 10.03], "Te92": [9.65, 4.7, 4.66], "Te93": [4.65, -0.33, 8.44], "Te94": [8.0, 10.12, 5.68], "Te95": [7.9, 3.55, 8.32], "Te96": [9.0, 7.12, 7.02], "Te97": [11.92, 10.2, 0.18], "Te98": [2.62, 6.7, 4.16], "Te99": [8.71, 12.03, 8.9], "Te100": [7.94, 3.02, 2.35], "Te101": [4.37, 10.04, 1.07], "Te102": [11.49, 2.93, 10.73], "C103": [9.06, 4.02, 11.43]}}]}